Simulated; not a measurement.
{"formula": "Rb2TeSe2", "space_group": "Cmc2_1", "property": "Bader charges", "method": {"name": "r²SCAN+rVV10, with Bader's analysis of the density", "program": "our DFT code", "known_error": "In our tests on over 100 crystals, our DFT code's and VASP's mean charges of an element differed by 0.01 e in the median, and by about 0.3 e at most, in perchlorates, where our DFT code's match a calculation with all the electrons."}, "notes": ["A Bader charge is not an oxidation state: in a salt it's usually smaller, and in an alloy it also counts how the atoms share the space.", "Our own script averages the atoms' charges, and gives any maximum of the density on a bond between two like atoms of a non-metal or metalloid to those atoms.", "The values leave out spin–orbit coupling.", "The remaining notes are on the crystal's structure and ground state.", "Without spin–orbit coupling, a narrow gap in r²SCAN+rVV10 of a compound of Sb, Te, Hg or Tl can be too wide as well as too narrow."], "values": {"mean_charges_e": {"Rb": 0.79, "Te": 0.16, "Se": -0.87}, "mean_basin_volumes_Å3": {"Rb": 28.6, "Te": 37.3, "Se": 39.0}}, "structure": {"cell": {"a": 7.917, "b": 10.927, "c": 7.972}, "sites": [["Rb", "4a", 0, 0.0767, 0], ["Rb", "4a", 0, 0.3996, 0.2], ["Te", "4a", 0, 0.279, 0.6419], ["Se", "8b", 0.2544, 0.1609, 0.3386]], "relaxed_in": "r²SCAN+rVV10", "starting_structure": "a calculated one from the Materials Cloud three-dimensional crystals database, as copied in the data set Massive Atomic Diversity"}, "ground_state": {"method": "r²SCAN+rVV10", "program": "our DFT code", "energy_above_hull_meV_per_atom": 0, "magnetic_order": "none"}, "run_times": {"this_property": ["Our DFT code, r²SCAN+rVV10 single point with Bader charges (10 atoms, 128 k-points): 41 s on 4 vCPUs (AMD EPYC)."]}}